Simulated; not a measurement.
{"material": "Pm-3m SrTl(111) on P-62m Pd₂Ge(11-21)", "family": "joints between two conductors", "design": {"substrate": "Pd2Ge", "film": "SrTl", "fit": 1}, "method": "One abrupt interface between two stoichiometric slabs in vacuum, at 0 K, with the film strained to the substrate. Indices are on the axes of each space group's standard setting. Each crystal was relaxed beforehand in r²SCAN+rVV10 in VASP. The learned potential PET-MAD ranked its faces and endings, and with D3 chose the arrangement, and but for magnetic metals and some other magnets set the film's thinning and inner displacements and each slab's far face, which DFT holds as they are. r²SCAN+rVV10 in our DFT code (PAW, 480 eV, dipole correction) relaxed up to 6 Å on each side of the interface, and the same atoms of each slab alone, for up to three pairs of endings. The values are those of the pair with the highest work of separation less the cost of its two cuts, which is the potential's less what the bare slabs gain in DFT.", "check_against_measurements": {"summary": "The works were compared with published values for 30 pairs. The 6 pairs of solid elements, whose values rest on estimated surface energies, were 0.27 J/m² off (root mean square), but the 24 of a metal on a carbide, nitride or boride, mostly measured as liquid drops and then raised by 28% (the median by which the solid metals' calculated surface energies exceed their liquids' measured surface tensions), were 1.3 J/m² too high on average, and their differences hardly beat predicting none (1.15 against 1.26 J/m²). The work functions of 41 faces, nearly all of elements, were 0.31 eV off, and 0.11 eV too low on average. Works between other compounds, and the distance, are unchecked. About a fifth of the library was added after this comparison: most of its magnets, ordered alloys and semimetals, every crystal of over 24 atoms, and those with Pr, Nd or a noble gas.", "properties": {"work of separation": {"bar": "missed, with an error in a change of 1.18 J/m², against a bar of 0.45 and 1.44 for predicting no change", "least_change_taken_as_resolved": "1.45 J/m²"}, "contact potential": {"bar": "missed, with an error in a change of 0.41 eV, against a bar of 0.30 and 0.82 for predicting no change", "least_change_taken_as_resolved": "0.45 eV"}}}, "warnings": ["Nothing tests how far the two crystals would react in time, or whether this interface could be grown. Other faces, endings or oxygen contents can give very different values."], "caution": "Some of these results are doubtful; see the notes after them.", "substrate": {"formula": "Pd2Ge", "space_group": "P-62m", "lattice_lengths_A": [6.668, 6.668, 3.485], "face": "(11-21)", "cells_in_the_ending": 1, "outer_planes_before_relaxing": "Pd₂Ge₂, Pd₃ at 0.7 Å, PdGe at 1.2 Å, Pd₂Ge₂ at 2.5 Å", "on_the_relaxed_bare_face": "each element's outermost atom lies at a depth of 0.0 Å for Ge and 0.1 Å for Pd", "bare_work_function_eV": 4.94}, "film": {"formula": "SrTl", "space_group": "Pm-3m", "lattice_lengths_A": [4.033, 4.033, 4.033], "face": "(111)", "cells_in_the_ending": 1, "outer_planes_before_relaxing": "Tl, Sr at 1.2 Å, Tl at 2.3 Å", "on_the_relaxed_bare_face": "each element's outermost atom lies at a depth of 0.0 Å for Sr and 0.1 Å for Tl", "note": "The lattice lengths are the unstrained crystal's, and the bare levels the strained film's.", "bare_work_function_eV": 2.89}, "fit": "4 cells of SrTl(111) on 2 of Pd₂Ge(11-21), with [1-21] along [11-2-6], in 111.4 Å² and 130 atoms; the film is strained by +1.2% and −2.4% in the plane and +0.5% along its normal", "values": {"work_of_separation_J_per_m2": 1.82, "shortest_distance_across_A": 2.82, "contact_potential_eV": -2.05}, "standard_errors": {}, "definitions": {"work_of_separation_J_per_m2": "The energy to part the interface into two relaxed slabs, with the film still strained.", "shortest_distance_across_A": "The shortest distance between an atom of the substrate and one of the film.", "contact_potential_eV": "The film's work function less the substrate's, on the bare faces that join."}, "search": ["the learned potential PET-MAD, with D3's dispersion, relaxed 32 placings of 2 pairs of endings, and has a work of separation of 1.84 J/m² for this one", "Pd₂Ge ends, before relaxing and in one cell of its face, in Pd₂Ge₂, Pd₃ at 0.7 Å, PdGe at 1.2 Å, Pd₂Ge₂ at 2.5 Å", "SrTl ends, before relaxing and in one cell of its face, in Tl, Sr at 1.2 Å, Tl at 2.3 Å"], "other_endings": ["in the same DFT with SrTl ending in Sr, Tl at 1.2 Å, Sr at 2.3 Å, which ranks 0.23 J/m² behind: contact potential −2.47 eV and work of separation 1.59 J/m², with a bare work function of 2.47 eV for SrTl and Sr–Pd nearest across (its joined cell's furthest atom, of Tl, moved 1.04 Å)"], "bonding": "shortest distance across 2.82 Å (Tl–Pd, the film's atom first); contacts within 1.17 times their covalent radii and 0.7 Å of both atoms' shortest: Tl–Pd 9.0 per nm² at 2.82–2.97 Å, Tl–Ge 3.6 per nm² at 2.93–3.04 Å, Sr–Pd 9.0 per nm² at 3.04–3.59 Å, Sr–Ge 5.4 per nm² at 3.11–3.65 Å", "structure": {"cell_A": [[-6.183, 7.403, 0.0], [-8.865, -7.403, 0.0], [0.0, 0.0, 35.84]], "symbols": "Ge Pd Pd Pd Pd Pd Pd Ge Ge Ge Pd Pd Pd Pd Pd Pd Ge Ge Ge Pd Pd Pd Pd Pd Pd Ge Ge Ge Pd Pd Pd Pd Pd Pd Ge Ge Ge Pd Pd Pd Pd Pd Pd Ge Ge Ge Pd Pd Pd Pd Pd Pd Ge Ge Ge Pd Pd Pd Pd Pd Pd Ge Ge Ge Pd Pd Pd Pd Pd Pd Ge Ge Ge Pd Pd Pd Pd Pd Pd Ge Ge Ge Pd Pd Pd Pd Pd Pd Ge Ge Sr Tl Sr Tl Sr Tl Sr Tl Sr Tl Sr Tl Sr Tl Sr Tl Sr Tl Sr Tl Sr Tl Sr Tl Sr Tl Sr Tl Sr Tl Sr Tl Sr Tl Sr Tl Sr Tl Sr Tl", "substrate_atoms": 90, "positions_from_the_learned_potential_A": [[-14.63, -0.49, 6.55], [-13.1, -2.33, 6.76], [-11.31, -4.46, 7.19], [-8.52, -5.49, 7.12], [-1.93, 0.02, 7.12], [-8.24, -2.63, 7.65], [-4.81, 0.24, 7.65], [-10.81, -1.97, 7.55], [-4.98, 2.88, 7.55], [-10.18, -5.8, 8.93], [-14.78, -0.31, 9.05], [-4.12, 4.92, 9.5], [-10.22, -3.35, 9.55], [-3.73, 2.05, 9.54], [-10.05, -0.56, 9.88], [-6.52, 2.39, 9.88], [-5.11, 0.1, 10.17], [-8.05, -2.36, 10.18], [-2.96, 3.54, 11.36], [-10.22, -5.78, 11.42], [-14.6, -0.54, 11.87], [-11.84, -1.43, 11.92], [-5.34, 3.99, 11.92], [-4.12, 1.39, 12.3], [-9.5, -3.11, 12.3], [-6.73, 2.05, 12.55], [-9.63, -0.45, 12.49], [-4.6, 5.48, 13.77], [-11.85, -3.8, 13.86], [-10.02, -5.96, 14.28], [-5.98, 0.5, 14.29], [-8.29, -1.45, 14.31], [-5.73, 3.34, 14.77], [-11.1, -1.07, 14.59], [-9.69, -3.44, 14.99], [-3.74, 1.5, 14.92], [-7.59, 0.07, 16.23], [-13.49, -1.85, 16.28], [-3.1, 3.27, 16.78], [-9.07, -4.91, 16.89], [-2.39, 0.51, 16.77], [-8.69, -2.08, 17.05], [-5.2, 0.93, 16.94], [-11.15, -1.52, 17.02], [-5.51, 3.54, 17.51], [-7.11, -0.49, 6.55], [-5.58, -2.33, 6.76], [-9.97, 2.94, 7.19], [-7.18, 1.91, 7.12], [-9.46, 0.02, 7.12], [-6.9, 4.77, 7.65], [-12.33, 0.24, 7.65], [-3.28, -1.97, 7.55], [-6.32, -4.52, 7.55], [-8.84, 1.6, 8.93], [-7.26, -0.31, 9.05], [-5.46, -2.48, 9.5], [-8.88, 4.05, 9.55], [-11.26, 2.05, 9.54], [-2.53, -0.56, 9.88], [-7.86, -5.01, 9.88], [-12.63, 0.1, 10.17], [-6.71, 5.05, 10.18], [-10.48, 3.54, 11.36], [-8.88, 1.62, 11.42], [-7.07, -0.54, 11.87], [-4.31, -1.43, 11.92], [-6.68, -3.42, 11.92], [-11.64, 1.39, 12.3], [-8.16, 4.3, 12.3], [-8.05, -5.4, 12.49], [-2.16, -0.42, 12.55], [-5.91, -1.91, 13.77], [-10.54, 3.57, 13.86], [-8.74, 1.39, 14.28], [-13.49, 0.5, 14.31], [-6.96, 5.98, 14.3], [-7.18, -4.07, 14.6], [-3.61, -1.17, 14.77], [-8.34, 3.96, 14.93], [-11.28, 1.51, 14.98], [-8.9, -7.32, 16.25], [-5.97, -1.83, 16.3], [-10.19, 3.63, 16.79], [-7.61, 2.46, 16.78], [-9.94, 0.65, 16.88], [-7.46, 5.28, 16.96], [-12.79, 0.82, 17.02], [-3.83, -1.35, 17.52], [-6.73, -4.07, 17.02], [-6.32, 0.76, 29.29], [-5.13, 3.85, 28.17], [-3.06, 1.36, 26.97], [-6.28, 0.72, 25.84], [-5.1, 3.8, 24.64], [-3.26, 1.31, 23.19], [-6.52, 0.68, 22.37], [-5.38, 3.73, 21.36], [-3.66, 1.54, 19.55], [-7.12, 0.82, 19.09], [-10.75, -2.94, 29.29], [-9.56, 0.15, 28.17], [-7.49, -2.34, 26.97], [-10.71, -2.98, 25.84], [-9.53, 0.1, 24.64], [-7.43, -2.43, 23.36], [-10.67, -3.12, 22.32], [-9.58, -0.22, 20.89], [-6.84, -2.45, 19.67], [-10.21, -3.48, 19.05], [-11.63, 2.61, 29.29], [-4.25, -1.7, 28.17], [-8.36, 3.21, 26.97], [-11.59, 2.57, 25.84], [-4.22, -1.75, 24.64], [-8.28, 3.4, 23.2], [-11.46, 2.48, 22.32], [-4.07, -1.46, 21.34], [-8.4, 3.83, 19.55], [-11.17, 1.99, 19.05], [-7.2, 6.32, 29.29], [-8.69, -5.4, 28.17], [-12.8, -0.49, 26.97], [-7.16, 6.27, 25.84], [-8.65, -5.45, 24.64], [-12.73, -0.56, 23.36], [-7.08, 6.49, 22.39], [-8.34, -5.47, 20.91], [-12.84, -1.14, 19.61], [-0.97, -0.3, 19.13]], "relaxed_positions_A": [[-14.63, -0.49, 6.55], [-13.1, -2.33, 6.76], [-11.31, -4.46, 7.19], [-8.52, -5.49, 7.12], [-1.93, 0.02, 7.12], [-8.24, -2.63, 7.65], [-4.81, 0.24, 7.65], [-10.81, -1.97, 7.55], [-4.98, 2.88, 7.55], [-10.18, -5.8, 8.93], [-14.78, -0.31, 9.05], [-4.12, 4.92, 9.5], [-10.22, -3.35, 9.55], [-3.73, 2.05, 9.54], [-10.05, -0.56, 9.88], [-6.52, 2.39, 9.88], [-5.11, 0.1, 10.17], [-8.05, -2.36, 10.18], [-2.96, 3.54, 11.36], [-10.22, -5.78, 11.42], [-14.6, -0.54, 11.87], [-11.84, -1.43, 11.92], [-5.34, 3.99, 11.92], [-4.12, 1.39, 12.3], [-9.5, -3.11, 12.3], [-6.72, 2.04, 12.51], [-9.64, -0.46, 12.47], [-4.61, 5.5, 13.76], [-11.87, -3.8, 13.89], [-10.01, -5.95, 14.29], [-5.99, 0.53, 14.28], [-8.32, -1.48, 14.32], [-5.8, 3.36, 14.7], [-11.11, -1.05, 14.6], [-9.7, -3.47, 15.01], [-3.76, 1.51, 14.94], [-7.59, 0.04, 16.2], [-13.48, -1.88, 16.26], [-2.99, 3.28, 16.84], [-9.0, -4.93, 16.92], [-2.38, 0.53, 16.78], [-8.68, -2.08, 17.08], [-5.23, 0.9, 16.97], [-11.13, -1.6, 17.0], [-5.47, 3.46, 17.34], [-7.11, -0.49, 6.55], [-5.58, -2.33, 6.76], [-9.97, 2.94, 7.19], [-7.18, 1.91, 7.12], [-9.46, 0.02, 7.12], [-6.9, 4.77, 7.65], [-12.33, 0.24, 7.65], [-3.28, -1.97, 7.55], [-6.32, -4.52, 7.55], [-8.84, 1.6, 8.93], [-7.26, -0.31, 9.05], [-5.46, -2.48, 9.5], [-8.88, 4.05, 9.55], [-11.26, 2.05, 9.54], [-2.53, -0.56, 9.88], [-7.86, -5.01, 9.88], [-12.63, 0.1, 10.17], [-6.71, 5.05, 10.18], [-10.48, 3.54, 11.36], [-8.88, 1.62, 11.42], [-7.07, -0.54, 11.87], [-4.31, -1.43, 11.92], [-6.68, -3.42, 11.92], [-11.64, 1.39, 12.3], [-8.16, 4.3, 12.3], [-8.04, -5.4, 12.48], [-2.15, -0.42, 12.51], [-5.92, -1.9, 13.76], [-10.53, 3.6, 13.89], [-8.75, 1.38, 14.28], [-13.46, 0.52, 14.32], [-6.98, 6.0, 14.3], [-7.18, -4.07, 14.6], [-3.61, -1.09, 14.69], [-8.34, 3.98, 14.95], [-11.25, 1.52, 15.01], [-8.89, -7.33, 16.23], [-5.94, -1.86, 16.27], [-10.23, 3.52, 16.84], [-7.63, 2.43, 16.78], [-9.93, 0.57, 16.92], [-7.44, 5.29, 16.99], [-12.78, 0.8, 17.05], [-3.75, -1.42, 17.33], [-6.66, -4.11, 17.01], [-6.36, 0.8, 29.38], [-5.16, 3.89, 28.26], [-3.09, 1.4, 27.06], [-6.32, 0.76, 25.93], [-5.13, 3.84, 24.73], [-3.24, 1.35, 23.29], [-6.5, 0.73, 22.39], [-5.28, 3.77, 21.45], [-3.76, 1.46, 19.57], [-7.35, 0.7, 19.04], [-10.79, -2.9, 29.38], [-9.6, 0.19, 28.26], [-7.52, -2.3, 27.06], [-10.75, -2.95, 25.93], [-9.56, 0.14, 24.73], [-7.47, -2.37, 23.36], [-10.71, -3.1, 22.38], [-9.6, -0.1, 21.19], [-6.87, -2.52, 19.67], [-10.17, -3.56, 19.09], [-11.66, 2.65, 29.38], [-4.29, -1.66, 28.26], [-8.4, 3.25, 27.06], [-11.62, 2.61, 25.93], [-4.26, -1.71, 24.73], [-8.32, 3.39, 23.3], [-11.48, 2.54, 22.39], [-4.13, -1.56, 21.43], [-8.3, 3.88, 19.58], [-11.1, 1.95, 19.09], [-7.23, 6.36, 29.38], [-8.72, -5.36, 28.26], [-12.83, -0.45, 27.06], [-7.19, 6.31, 25.93], [-8.69, -5.41, 24.73], [-12.77, -0.52, 23.34], [-7.13, 6.48, 22.42], [-8.45, -5.44, 21.19], [-12.77, -1.12, 19.61], [-0.87, -0.14, 19.1]], "largest_force_eV_per_A": 0.045}, "notes_on_the_results": {"warnings": ["Alone, the slab of SrTl has rearranged, moving an atom of Sr by 1.7 Å. Its bare levels are that slab's, and the work is measured against it.", "In the joined cell, through much of the slab of SrTl, some distances between neighbours have changed by about 0.3 Å beyond any strain, so it may no longer have the structure that is named."]}, "run_times": ["structure search with the learned potential PET-MAD and D3 (130 atoms): 182 s on 16 vCPUs (AMD EPYC).", "r²SCAN+rVV10 relaxation of a slab in our DFT code, 5 runs (40 to 130 atoms): 30 to 553 s each on 16 vCPUs (AMD EPYC, Intel Xeon).", "r²SCAN+rVV10 single point of a slab in our DFT code, 2 runs (130 atoms): 264 to 291 s each on 60 vCPUs (Intel Xeon).", "r²SCAN+rVV10 single point of a slab in our DFT code, 3 runs (40 to 90 atoms): 56 to 183 s each on 16 vCPUs (AMD EPYC, Intel Xeon)."]}